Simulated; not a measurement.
{"formula": "C18H12Br2N2Pd", "space_group": "P-1", "property": "electric field gradients and quadrupole couplings", "method": {"name": "r²SCAN+rVV10", "program": "dft", "known_error": "In our tests on 74 crystals, 83 quadrupole couplings of various elements lay typically 10% from the measured ones, and within 25% four times in five, though small ones can be far off."}, "notes": ["The gradients are for atoms at rest. Vzz is the tensor's principal value of largest size. A coupling is the size of eQVzz/h, for the isotope's tabulated quadrupole moment Q (Stone, IAEA, INDC(NDS)-0833, 2021). A site's number counts its element's sites in the structure's order.", "Our tests had no ²H, and no ¹⁴N in a molecule. Where water or a CH₃, NH₃ or NH₄ group turns, a measured coupling is an average, and can be far smaller."], "caution": "Some of these results are doubtful; see the notes after them.", "structure": {"cell": {"a": 8.892, "b": 8.805, "c": 11.08, "alpha": 73.95, "beta": 70.02, "gamma": 88.13}, "sites": [["N", "2i", 0.0528, 0.2343, 0.2791], ["N", "2i", 0.093, 0.711, 0.489], ["H", "2i", 0.0242, 0.6136, 0.9279], ["H", "2i", 0.0449, 0.1354, 0.8163], ["H", "2i", 0.1367, 0.4114, 0.8349], ["H", "2i", 0.1929, 0.0775, 0.6038], ["H", "2i", 0.1626, 0.7111, 0.0607], ["H", "2i", 0.313, 0.0499, 0.4243], ["H", "2i", 0.3118, 0.4989, 0.4665], ["H", "2i", 0.3721, 0.5217, 0.0602], ["H", "2i", 0.386, 0.2708, 0.7769], ["H", "2i", 0.4423, 0.4108, 0.2662], ["H", "2i", 0.4511, 0.0269, 0.199], ["H", "2i", 0.4848, 0.1217, 0.9561], ["Pd", "2i", 0.1855, 0.7354, 0.6299], ["C", "2i", 0.0098, 0.1833, 0.7293], ["C", "2i", 0.0357, 0.2028, 0.5033], ["C", "2i", 0.0907, 0.149, 0.6116], ["C", "2i", 0.0852, 0.3269, 0.0456], ["C", "2i", 0.1183, 0.1744, 0.3736], ["C", "2i", 0.1165, 0.7149, 0.2639], ["C", "2i", 0.1368, 0.2388, 0.1494], ["C", "2i", 0.1632, 0.6583, 0.379], ["C", "2i", 0.1746, 0.3386, 0.9145], ["C", "2i", 0.1958, 0.665, 0.1489], ["C", "2i", 0.2623, 0.098, 0.3468], ["C", "2i", 0.2801, 0.5462, 0.378], ["C", "2i", 0.284, 0.1633, 0.1161], ["C", "2i", 0.3124, 0.5592, 0.1493], ["C", "2i", 0.3171, 0.26, 0.881], ["C", "2i", 0.341, 0.0872, 0.22], ["C", "2i", 0.3525, 0.4973, 0.2652], ["C", "2i", 0.3706, 0.1748, 0.9805], ["Br", "2i", 0.2809, 0.8154, 0.7857], ["Br", "2i", 0.4663, 0.7526, 0.4888]], "relaxed_in": "r²SCAN+rVV10", "starting_structure": "a measured one from the Crystallography Open Database"}, "values": {"sites": {"N1": {"Vzz_1e21_V_per_m2": -3.91, "asymmetry": 0.39, "isotope": "14N", "quadrupole_coupling_size_MHz": 1.93, "highest_NQR_line_MHz": 1.64}, "N2": {"Vzz_1e21_V_per_m2": -4.18, "asymmetry": 0.28, "isotope": "14N", "quadrupole_coupling_size_MHz": 2.06, "highest_NQR_line_MHz": 1.69}, "H1": {"Vzz_1e21_V_per_m2": 2.89, "asymmetry": 0.07, "isotope": "2H", "quadrupole_coupling_size_MHz": 0.2, "highest_NQR_line_MHz": 0.153}, "H2": {"Vzz_1e21_V_per_m2": 2.81, "asymmetry": 0.04, "isotope": "2H", "quadrupole_coupling_size_MHz": 0.194, "highest_NQR_line_MHz": 0.148}, "H3": {"Vzz_1e21_V_per_m2": 2.82, "asymmetry": 0.06, "isotope": "2H", "quadrupole_coupling_size_MHz": 0.195, "highest_NQR_line_MHz": 0.149}, "H4": {"Vzz_1e21_V_per_m2": 2.81, "asymmetry": 0.08, "isotope": "2H", "quadrupole_coupling_size_MHz": 0.194, "highest_NQR_line_MHz": 0.15}, "H5": {"Vzz_1e21_V_per_m2": 2.79, "asymmetry": 0.06, "isotope": "2H", "quadrupole_coupling_size_MHz": 0.193, "highest_NQR_line_MHz": 0.148}, "H6": {"Vzz_1e21_V_per_m2": 2.81, "asymmetry": 0.08, "isotope": "2H", "quadrupole_coupling_size_MHz": 0.194, "highest_NQR_line_MHz": 0.15}, "H7": {"Vzz_1e21_V_per_m2": 2.84, "asymmetry": 0.06, "isotope": "2H", "quadrupole_coupling_size_MHz": 0.196, "highest_NQR_line_MHz": 0.15}, "H8": {"Vzz_1e21_V_per_m2": 2.88, "asymmetry": 0.05, "isotope": "2H", "quadrupole_coupling_size_MHz": 0.199, "highest_NQR_line_MHz": 0.152}, "H9": {"Vzz_1e21_V_per_m2": 2.76, "asymmetry": 0.06, "isotope": "2H", "quadrupole_coupling_size_MHz": 0.191, "highest_NQR_line_MHz": 0.146}, "H10": {"Vzz_1e21_V_per_m2": 2.76, "asymmetry": 0.04, "isotope": "2H", "quadrupole_coupling_size_MHz": 0.191, "highest_NQR_line_MHz": 0.145}, "H11": {"Vzz_1e21_V_per_m2": 2.83, "asymmetry": 0.04, "isotope": "2H", "quadrupole_coupling_size_MHz": 0.195, "highest_NQR_line_MHz": 0.149}, "H12": {"Vzz_1e21_V_per_m2": 2.89, "asymmetry": 0.07, "isotope": "2H", "quadrupole_coupling_size_MHz": 0.2, "highest_NQR_line_MHz": 0.153}, "Pd": {"Vzz_1e21_V_per_m2": null}, "C1": {"Vzz_1e21_V_per_m2": 3.88, "asymmetry": 0.15}, "C2": {"Vzz_1e21_V_per_m2": -2.31, "asymmetry": 0.98}, "C3": {"Vzz_1e21_V_per_m2": 2.9, "asymmetry": 0.38}, "C4": {"Vzz_1e21_V_per_m2": 2.89, "asymmetry": 0.36}, "C5": {"Vzz_1e21_V_per_m2": -2.33, "asymmetry": 0.96}, "C6": {"Vzz_1e21_V_per_m2": 2.81, "asymmetry": 0.26}, "C7": {"Vzz_1e21_V_per_m2": -2.62, "asymmetry": 0.6}, "C8": {"Vzz_1e21_V_per_m2": -2.68, "asymmetry": 0.58}, "C9": {"Vzz_1e21_V_per_m2": 3.21, "asymmetry": 0.1}, "C10": {"Vzz_1e21_V_per_m2": 2.9, "asymmetry": 0.32}, "C11": {"Vzz_1e21_V_per_m2": 2.96, "asymmetry": 0.38}, "C12": {"Vzz_1e21_V_per_m2": 3.01, "asymmetry": 0.38}, "C13": {"Vzz_1e21_V_per_m2": 2.76, "asymmetry": 0.24}, "C14": {"Vzz_1e21_V_per_m2": 3.22, "asymmetry": 0.17}, "C15": {"Vzz_1e21_V_per_m2": 3.43, "asymmetry": 0.13}, "C16": {"Vzz_1e21_V_per_m2": 3.95, "asymmetry": 0.14}, "C17": {"Vzz_1e21_V_per_m2": 3.44, "asymmetry": 0.13}, "C18": {"Vzz_1e21_V_per_m2": 2.73, "asymmetry": 0.37}, "Br1": {"Vzz_1e21_V_per_m2": 43.8, "asymmetry": 0.23, "Vzz_axis": "towards a neighbouring Pd", "isotope": "79Br", "quadrupole_coupling_size_MHz": 327, "highest_NQR_line_MHz": 165}, "Br2": {"Vzz_1e21_V_per_m2": 45.0, "asymmetry": 0.17, "Vzz_axis": "towards a neighbouring Pd", "isotope": "79Br", "quadrupole_coupling_size_MHz": 336, "highest_NQR_line_MHz": 169}}}, "ground_state": {"method": "r²SCAN+rVV10", "program": "dft", "energy_above_hull_meV_per_atom": 223, "magnetic_order": "none"}, "notes_on_the_results": {"notes": ["In 10²¹ V/m², Vzz comes out as −11.8 (asymmetry 0.11) at Pd. That isn't given as a value, since it's what is left of large parts that cancel, on which our codes have disagreed.", "By Löwdin's projections, Br1's p orbital along the axis of Vzz holds 1.57 electrons, and the two across it 1.95 each on average; Br2's p orbital along the axis of Vzz holds 1.57 electrons, and the two across it 1.95 each on average. These counts move charge from anions to cations, so they compare only between sites with like neighbours, and to about 0.03 electron. In our tests such counts followed large changes of a gradient, but not always those of about 10%.", "Where the asymmetry is near 1, Vzz's sign and axis say little.", "The remaining notes are on the crystal's structure and ground state.", "In our tests on crystals of molecules, so narrow a gap in r²SCAN+rVV10 was typically 25 to 40% narrower than HSE06's."]}, "run_times": {"this_property": ["r²SCAN+rVV10 single point with electric field gradients (70 atoms, 72 k-points): 64 s on 16 vCPUs (Intel Xeon).", "r²SCAN+rVV10 single point (70 atoms, 72 k-points): 75 s on 16 vCPUs (Intel Xeon).", "Together these used 37 vCPU-minutes."]}}